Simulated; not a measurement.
{"formula": "LaCuAl11", "space_group": "C2/m", "property": "optical response and colour of a metal", "method": {"name": "r²SCAN", "program": "dft", "known_error": "In our tests on 21 metals, its reflectance near 633 nm missed the measured one by 4 percentage points in the median, but by 19 to 28 in copper, TiN and AuAl₂, and in an earlier test by 38 in VN."}, "notes": ["The spectrum is that of independent particles, without local fields or spin–orbit coupling. The free electrons' damping isn't calculated, but taken as 0.1 eV. The transitions between bands are smeared by 0.1 eV, and their lifetimes, which would smooth peaks and dips, are left out.", "A reflectance is a flat surface's at normal incidence, and the colour is that of its mirror reflection in daylight. They and ε are means over polarisations. The film is free-standing and has that mean ε, and the sunlight is AM1.5G. The sphere is far smaller than the wavelength, and a value for a range is a mean over photon energy.", "r²SCAN misplaces the f levels of La, so the transitions from or to them are unreliable.", "The lowest plasmon is taken as the first energy at which ε₁ rises through zero with an ε₂ under 2, or under 5 if that zero is sharp. The strongest peak of energy loss can lie far higher. Over 8 eV ε₁ often grazes zero, so the plasmon can be many eV wide, and another zero could have counted. Its energy hasn't been tested against measurement."], "structure": {"cell": {"a": 5.244, "b": 12.776, "c": 7.101, "beta": 109.72}, "sites": [["La", "2a", 0, 0, 0], ["Cu", "2d", 0, 0.5, 0.5], ["Al", "2c", 0, 0, 0.5], ["Al", "4e", 0.25, 0.25, 0], ["Al", "8j", 0.1077, 0.3904, 0.2319], ["Al", "8j", 0.1738, 0.1772, 0.3569]], "relaxed_in": "r²SCAN", "starting_structure": "a calculated one from the Alexandria database"}, "values": {"unscreened_plasma_energy_of_free_electrons_eV": 6.51, "least_unscreened_plasma_energy_over_polarisations_eV": 5.7, "polarisation_of_plasmon_and_onset": "in the direction in which the crystal conducts best", "lowest_plasmon_eV": 14.76, "interband_onset_eV": null, "reflectance_percent": {"450 nm": 78, "550 nm": 81, "633 nm": 81, "650 nm": 81}, "permittivity_at_633_nm": {"ε1": -33, "ε2": 29}, "interband_ε2": {"0.5 eV": 191, "0.75 eV": 123, "1 eV": 91, "1.25 eV": 61, "1.5 eV": 43, "2 eV": 27, "3 eV": 13, "5 eV": 4.2}, "plasmonic_quality_−ε1/ε2_at_633_nm": 1.1, "colour_CIELAB": {"L*": 92, "a*": 0, "b*": 2, "C*": 2}, "sunlight_absorbed_by_an_opaque_piece_percent": 18, "daylight_through_a_10_nm_film_percent": 12, "width_of_hyperbolic_range_eV": 0.0, "absorption_of_a_small_sphere_in_water_um2_per_um3": {"400 to 700 nm": 6.9, "700 to 1350 nm": 1.5}, "mean_interband_ε2_from_800_to_2500_nm": 94}, "ground_state": {"method": "r²SCAN", "program": "dft", "energy_above_hull_meV_per_atom": 42, "magnetic_order": "none"}, "notes_on_the_results": {"notes": ["The free electrons' plasma energy is 6.51 eV (7.2 at 46° from a, 6.5 at 26° from c and 5.7 along b). The plasmon is given for light polarised in the direction in which the crystal conducts best. With the transitions between bands, the lowest plasmon lies at 14.76 eV, where that polarisation's ε₁ rises through zero and ε₂, with the free electrons' part, is 0.14.", "For light polarised in the direction in which the crystal conducts best, the ε₂ of the transitions between bands is already over 1 at 0.3 eV, the lowest energy that is looked at, so no onset is given. A clear window, in which it stays under 1 just above the plasmon, is looked for only where the plasmon lies under 5 eV.", "At 633 nm, depending on the polarisation, the reflectance runs from 78 to 84%, a contrast of 6 points.", "The absorption of a small sphere of it in water has no strong, clear peak between 0.5 and 5 eV, but rises to 63 μm² per μm³ by 5 eV. The sphere's plasmon needs ε₁ near −3.5 and a small ε₂."]}, "run_times": {"this_property": ["r²SCAN single point with independent-particle optics (13 atoms, 324 k-points, 114 bands, k·p interpolation between the k-points): 48 s on 16 vCPUs (AMD EPYC)."]}}